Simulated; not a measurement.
{"material": "Fm-3m Pt(111) on Pm-3m TaIr₃(111)", "family": "joints between two conductors", "design": {"substrate": "TaIr3", "film": "Pt", "fit": 1}, "method": "One abrupt interface between two stoichiometric slabs in vacuum, at 0 K, with the film strained to the substrate. Indices are on the axes of each space group's standard setting. Each crystal was relaxed beforehand in r²SCAN+rVV10 in VASP. The learned potential PET-MAD ranked its faces and endings, and with D3 chose the arrangement, and but for magnetic metals and some other magnets set the film's thinning and inner displacements and each slab's far face, which DFT holds as they are. r²SCAN+rVV10 in our DFT code (PAW, 480 eV, dipole correction) relaxed up to 6 Å on each side of the interface, and the same atoms of each slab alone, for up to three pairs of endings. The values are those of the pair with the highest work of separation less the cost of its two cuts, which is the potential's less what the bare slabs gain in DFT.", "check_against_measurements": {"summary": "The works were compared with published values for 30 pairs. The 6 pairs of solid elements, whose values rest on estimated surface energies, were 0.27 J/m² off (root mean square), but the 24 of a metal on a carbide, nitride or boride, mostly measured as liquid drops and then raised by 28% (the median by which the solid metals' calculated surface energies exceed their liquids' measured surface tensions), were 1.3 J/m² too high on average, and their differences hardly beat predicting none (1.15 against 1.26 J/m²). The work functions of 41 faces, nearly all of elements, were 0.31 eV off, and 0.11 eV too low on average. Works between other compounds, and the distance, are unchecked. About a fifth of the library was added after this comparison: most of its magnets, ordered alloys and semimetals, every crystal of over 24 atoms, and those with Pr, Nd or a noble gas.", "properties": {"work of separation": {"bar": "missed, with an error in a change of 1.18 J/m², against a bar of 0.45 and 1.44 for predicting no change", "least_change_taken_as_resolved": "1.45 J/m²"}, "contact potential": {"bar": "missed, with an error in a change of 0.41 eV, against a bar of 0.30 and 0.82 for predicting no change", "least_change_taken_as_resolved": "0.45 eV"}}}, "warnings": ["Nothing tests how far the two crystals would react in time, or whether this interface could be grown. Other faces, endings or oxygen contents can give very different values."], "substrate": {"formula": "TaIr3", "space_group": "Pm-3m", "lattice_lengths_A": [3.886, 3.886, 3.886], "face": "(111)", "cells_in_the_ending": 1, "outer_planes_before_relaxing": "TaIr₃, TaIr₃ at 2.2 Å", "on_the_relaxed_bare_face": "each element's outermost atom lies at a depth of 0.0 Å for Ir and 0.0 Å for Ta", "bare_work_function_eV": 5.44}, "film": {"formula": "Pt", "space_group": "Fm-3m", "lattice_lengths_A": [3.935, 3.935, 3.935], "face": "(111)", "cells_in_the_ending": 1, "outer_planes_before_relaxing": "Pt, Pt at 2.3 Å", "note": "The lattice lengths are the unstrained crystal's, and the bare levels the strained film's.", "bare_work_function_eV": 5.89}, "fit": "4 cells of Pt(111) on 1 of TaIr₃(111), with [01-1] along [10-1], in 26.2 Å² and 48 atoms; the film is strained by −1.3% and −1.3% in the plane and +1.9% along its normal", "values": {"work_of_separation_J_per_m2": 5.2, "shortest_distance_across_A": 2.73, "contact_potential_eV": 0.45}, "standard_errors": {}, "definitions": {"work_of_separation_J_per_m2": "The energy to part the interface into two relaxed slabs, with the film still strained.", "shortest_distance_across_A": "The shortest distance between an atom of the substrate and one of the film.", "contact_potential_eV": "The film's work function less the substrate's, on the bare faces that join."}, "search": ["the learned potential PET-MAD, with D3's dispersion, relaxed 32 placings, and has a work of separation of 5.44 J/m² for this one", "TaIr₃ ends, before relaxing and in one cell of its face, in TaIr₃, TaIr₃ at 2.2 Å"], "other_endings": [], "bonding": "shortest distance across 2.73 Å (Pt–Ta, the film's atom first); contacts within 1.17 times their covalent radii and 0.7 Å of both atoms' shortest: Pt–Ta 11.5 per nm² at 2.73–2.74 Å, Pt–Ir 34.4 per nm² at 2.76–2.79 Å", "structure": {"cell_A": [[5.496, 0.0, 0.0], [-2.748, 4.759, 0.0], [0.0, 0.0, 38.4]], "symbols": "Ta Ir Ir Ir Ta Ir Ir Ir Ta Ir Ir Ir Ta Ir Ir Ir Ta Ir Ir Ir Ta Ir Ir Ir Pt Pt Pt Pt Pt Pt Pt Pt Pt Pt Pt Pt Pt Pt Pt Pt Pt Pt Pt Pt Pt Pt Pt Pt", "substrate_atoms": 24, "positions_from_the_learned_potential_A": [[2.75, 1.58, 6.76], [-1.36, 3.95, 6.72], [0.0, 1.61, 6.72], [1.36, 3.95, 6.72], [-0.0, 3.17, 8.85], [4.12, 0.79, 8.92], [2.75, 3.17, 8.92], [1.37, 0.79, 8.92], [2.75, 4.76, 11.16], [1.37, 2.38, 11.16], [0.0, 4.76, 11.16], [4.12, 2.38, 11.16], [2.75, 1.59, 13.38], [-1.38, 3.97, 13.4], [-0.0, 1.58, 13.4], [1.38, 3.97, 13.4], [-0.0, 3.17, 15.69], [4.12, 0.79, 15.64], [2.75, 3.17, 15.64], [1.37, 0.79, 15.65], [-2.75, 4.76, 17.87], [1.39, 2.37, 17.86], [2.75, 0.01, 17.86], [4.11, 2.37, 17.86], [-1.36, 2.38, 31.68], [-1.36, 3.97, 29.35], [4.14, 0.79, 27.06], [-1.36, 2.38, 24.77], [-1.37, 3.96, 22.43], [2.75, 3.18, 20.12], [2.76, 0.0, 31.68], [2.77, 1.59, 29.35], [0.02, 3.17, 27.06], [0.01, 4.75, 24.77], [2.75, 1.58, 22.51], [1.37, 0.79, 20.12], [1.39, 2.38, 31.68], [1.39, 3.97, 29.35], [1.39, 0.79, 27.06], [1.38, 2.38, 24.77], [1.38, 3.96, 22.43], [0.0, 3.17, 20.13], [0.01, 0.0, 31.68], [0.02, 1.59, 29.35], [2.76, 3.17, 27.06], [-2.74, 4.76, 24.74], [0.0, 1.58, 22.43], [4.13, 0.79, 20.12]], "relaxed_positions_A": [[2.75, 1.58, 6.76], [-1.36, 3.95, 6.72], [0.0, 1.61, 6.72], [1.36, 3.95, 6.72], [-0.0, 3.17, 8.85], [4.12, 0.79, 8.92], [2.75, 3.17, 8.92], [1.37, 0.79, 8.92], [2.75, 4.76, 11.16], [1.37, 2.38, 11.16], [0.0, 4.76, 11.16], [4.12, 2.38, 11.16], [2.75, 1.59, 13.38], [-1.37, 3.96, 13.41], [0.0, 1.58, 13.41], [1.38, 3.97, 13.41], [0.0, 3.17, 15.69], [4.13, 0.79, 15.65], [2.75, 3.18, 15.65], [1.37, 0.79, 15.65], [-2.74, 4.76, 17.88], [1.39, 2.37, 17.85], [2.75, 0.02, 17.85], [4.11, 2.37, 17.85], [-1.44, 2.42, 31.67], [-1.43, 4.0, 29.33], [4.06, 0.83, 27.04], [-1.39, 2.39, 24.75], [-1.37, 3.96, 22.43], [2.74, 3.18, 20.11], [2.68, 0.04, 31.67], [2.69, 1.62, 29.33], [-0.06, 3.21, 27.04], [-0.02, 4.77, 24.75], [2.76, 1.58, 22.47], [1.36, 0.79, 20.11], [1.31, 2.42, 31.67], [1.31, 4.0, 29.33], [1.31, 0.83, 27.04], [1.35, 2.39, 24.75], [1.38, 3.96, 22.42], [-0.0, 3.18, 20.12], [-0.06, 0.04, 31.67], [-0.06, 1.62, 29.33], [2.69, 3.21, 27.04], [-2.76, 4.77, 24.73], [0.01, 1.59, 22.42], [4.12, 0.79, 20.11]], "largest_force_eV_per_A": 0.016}, "run_times": ["structure search with the learned potential PET-MAD and D3 (48 atoms): 84 s on 16 vCPUs (AMD EPYC).", "r²SCAN+rVV10 relaxation of a slab in our DFT code, 3 runs (24 to 48 atoms): 39 to 107 s each on 16 vCPUs (AMD EPYC).", "r²SCAN+rVV10 single point of a slab in our DFT code, 3 runs (24 to 48 atoms): 37 to 182 s each on 16 vCPUs (AMD EPYC, Intel Xeon)."]}